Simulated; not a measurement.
{"formula": "Zr4RhIr2", "space_group": "R-3m", "property": "relaxed structure and formation energy", "method": {"name": "r²SCAN", "program": "dft", "known_error": "On alloys and other crystals with few anions or none in our tests, it missed measured formation enthalpies by 0.05 eV per atom and volumes by 1.5% on average. Its competing phases and elements may have used any of our builds. Put on one zero, their energies agreed within 0.13 meV per atom in nine of ten, but about one magnetic run in fifty ended in another state."}, "notes": ["A learned potential took the relaxation's first steps, and DFT finished it. No distortion of lower symmetry was looked for, except any that an order of spins or orbitals brings, so the crystal may be unstable against one.", "The values with spin–orbit coupling rest on a further run, with no atom moved. All the others leave it out.", "The hull is built from a list of measured and predicted phases of these elements, in the same method. Most of those were relaxed by a learned potential and then loosely by DFT, which in a few left the potential's cell as it was.", "In our tests the cohesive energies of 22 transition metals missed by 0.4 eV per atom on average, and a compound carries its elements' errors in proportion.", "The states at the Fermi level are averaged over about 0.1 eV.", "A label such as Zr1 counts that element's sites, in the structure's order.", "The formation energy is relative to ω-Zr (lower in r²SCAN than its usual form), fcc Rh and fcc Ir.", "Our list of phases has no other structure of this formula, so none was compared."], "structure": {"cell": {"a": 4.6, "c": 22.415}, "sites": [["Zr", "6c", 0, 0, 0.1278], ["Zr", "6c", 0, 0, 0.3782], ["Rh", "3a", 0, 0, 0], ["Ir", "6c", 0, 0, 0.2512]], "relaxed_in": "r²SCAN", "before_relaxation": {"source": "a calculated one from the Alexandria database", "space_group": "R-3m", "cell": {"a": 4.621, "c": 22.617}, "sites": [["Zr", "6c", 0, 0, 0.1281], ["Zr", "6c", 0, 0, 0.3783], ["Rh", "3a", 0, 0, 0], ["Ir", "6c", 0, 0, 0.2511]]}}, "values": {"formation_energy_eV_per_atom": -0.799, "energy_above_hull_meV_per_atom": 70, "cohesive_energy_eV_per_atom": 6.86, "band_gap_eV": 0.0, "states_at_fermi_level_per_eV_per_atom": 0.71, "unenhanced_sommerfeld_coefficient_mJ_per_K2_per_mol_of_atoms": 1.68, "density_g_per_cm3": 10.33, "volume_Å3_per_atom": 19.56, "magnetic_order": "none", "formation_energy_with_spin_orbit_eV_per_atom": -0.801, "band_gap_with_spin_orbit_eV": 0.0, "states_at_fermi_level_with_spin_orbit_per_eV_per_atom": 0.73, "dimensions_of_bonding": 3, "is_polar": false, "nearest_neighbours_Å": {"Zr–Ir": 2.77, "Zr–Rh": 2.84}, "neighbours": {"Zr1": "4 Ir (1 at 2.77 and 3 at 2.85 Å), 1 Rh at 2.87 Å and 6 Zr (3 at 3.18 and 3 at 3.24 Å)", "Zr2": "4 Ir (3 at 2.78 and 1 at 2.84 Å), 3 Rh at 2.84 Å and 6 Zr (3 at 3.24 and 3 at 3.33 Å)", "Rh": "8 Zr (6 at 2.84 and 2 at 2.87 Å) and 6 Ir at 3.23 Å", "Ir": "8 Zr at 2.77 to 2.85 Å and 3 Rh at 3.23 Å"}, "lowest_mixture_of_other_formulas": [{"formula": "Zr2RhIr", "space_group": "Cmcm", "share_of_atoms": 0.571, "formation_energy_eV_per_atom": -0.946, "structure_is_from": "OQMD"}, {"formula": "Zr2Ir", "space_group": "Pnma", "share_of_atoms": 0.429, "formation_energy_eV_per_atom": -0.765, "structure_is_from": "Alexandria"}], "energy_above_that_mixture_meV_per_atom": 70}, "notes_on_the_results": {"notes": ["No lower state came from starting with parallel or opposed spins."]}, "run_times": {"relaxation_and_ground_state": ["The learned potential PET-MAD, first guess at the structure, which DFT may not use (7 atoms): 10 s on 4 vCPUs (AMD EPYC).", "r²SCAN single point, 7 runs: from 8 s (7 atoms, 256 k-points, light settings) to 31 s (14 atoms, 128 k-points, spin-polarised, light settings) on 4 vCPUs (Intel Xeon), summing to 2.0 min.", "r²SCAN single point, 2 runs (14 atoms, 128 k-points, spin-polarised, light settings): 13 to 25 s each on 16 vCPUs (Intel Xeon).", "r²SCAN relaxation (7 atoms, 256 k-points, 5 steps): 20 s on 4 vCPUs (Intel Xeon).", "r²SCAN single point with band energies (7 atoms, 392 k-points, bands at 154 k-points): 39 s on 4 vCPUs (Intel Xeon).", "r²SCAN single point with density of states (7 atoms, 196 k-points, 1,568-point k-mesh for the density of states): 22 s on 4 vCPUs (Intel Xeon).", "r²SCAN+SOC single point with density of states (7 atoms, 196 k-points, 1,568-point k-mesh for the density of states): 20 s on 16 vCPUs (Intel Xeon).", "Together these used 29 vCPU-minutes."]}}